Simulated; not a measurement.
{"formula": "Te2O5", "space_group": "P2_1", "property": "orbital make-up of the electronic states", "method": {"name": "r²SCAN, with Löwdin's projections of the states", "program": "our DFT code", "known_error": "In our tests on 61 crystals, our DFT code and VASP agreed within 0.05 eV on a centre and 1 point on a share nine times in ten, but another choice of orbitals often changes a share by 10 to 60% of itself, and typically moves a centre by 0.1 eV, or by 0.3 for an early metal's d and 0.7 for a metal's p."}, "notes": ["Our DFT code projects the states on free atoms' orbitals, made orthogonal by Löwdin's method, and our own script averages over energy, so counts and shares are approximate.", "A shell's centre is the mean energy of the middle 80% of its filled states, over all its element's atoms, and its marks are the means around their 10% and 90% points. Its count includes its share of the bonds, so a formally empty shell has one too.", "What a shell has below the lowest energy that is counted, as in the 2s bands of N, O and F, is left out, so its count can be short.", "Energies are from the valence-band top, and states are counted down to −12 eV, or −17 for Te 5s. A shell may have gaps between its marks, so its centre is a mean and needn't be a level. Weight in a distant band can pull a mark far out, and the centre too.", "The shares of the highest filled and the lowest empty state are means over any states that are degenerate with them. Those within 0.3 eV can differ, since a flatter band nearby can outweigh that state.", "The rest of the states lies in shells that aren't named, such as most elements' outer s, or in no orbital, as between the atoms.", "These states are calculated without spin–orbit coupling, which would split Te 5p.", "The remaining notes are on the crystal's structure and ground state.", "The gap in r²SCAN is typically 20 to 30% too narrow, by our tests."], "values": {"filled_shells": {"Te 5s": {"electrons_per_atom": 1.1, "centre_eV": -8.78, "lower_mark_eV": -11.7, "upper_mark_eV": -1.3}, "Te 5p": {"electrons_per_atom": 1.5, "centre_eV": -5.05, "lower_mark_eV": -8.2, "upper_mark_eV": -1.5}, "O 2p": {"electrons_per_atom": 5.0, "centre_eV": -2.69, "lower_mark_eV": -7.0, "upper_mark_eV": -0.8}}, "shares_within_0.3_eV_of_the_valence_band_top_percent": {"O 2p": 74, "Te 5s": 12, "Te 5p": 11, "the rest": 3}, "shares_within_0.3_eV_of_the_conduction_band_bottom_percent": {"O 2p": 47, "Te 5s": 32, "Te 5p": 10, "the rest": 11}, "shares_of_the_highest_filled_state_percent": {"O 2p": 72, "Te 5s": 13, "Te 5p": 12, "the rest": 4}, "shares_of_the_lowest_empty_state_percent": {"O 2p": 46, "Te 5s": 31, "Te 5p": 11, "the rest": 11}}, "structure": {"cell": {"a": 5.411, "b": 4.73, "c": 8.028, "beta": 103.82}, "sites": [["Te", "2a", 0.1379, 0, 0.3785], ["Te", "2a", 0.2562, 0.3864, 0.0106], ["O", "2a", 0.0335, 0.6474, 0.0966], ["O", "2a", 0.1222, 0.347, 0.4884], ["O", "2a", 0.1676, 0.5795, 0.7931], ["O", "2a", 0.333, 0.2075, 0.2237], ["O", "2a", 0.4694, 0.1466, 0.9084]], "relaxed_in": "r²SCAN", "starting_structure": "a measured one from the Crystallography Open Database"}, "ground_state": {"method": "r²SCAN", "program": "our DFT code", "energy_above_hull_meV_per_atom": 0, "magnetic_order": "none"}, "run_times": {"this_property": ["Our DFT code, r²SCAN single point with density of states (14 atoms, 120 k-points, 924-point k-mesh for the density of states): 49 s on 16 vCPUs (AMD EPYC)."]}}